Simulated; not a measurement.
{"material": "Fd-3m LiZn(100) on P4/mmm TiAlN₂(001) [rock salt (100)]", "family": "joints between two conductors", "design": {"substrate": "TiAlN2", "film": "LiZn", "fit": 1}, "method": "One abrupt interface between two stoichiometric slabs in vacuum, at 0 K, with the film strained to the substrate. Indices are on the axes of each space group's standard setting. Each crystal was relaxed beforehand in r²SCAN+rVV10 in VASP. The learned potential PET-MAD ranked its faces and endings, and with D3 chose the arrangement, and but for magnetic metals and some other magnets set the film's thinning and inner displacements and each slab's far face, which DFT holds as they are. r²SCAN+rVV10 in our DFT code (PAW, 480 eV, dipole correction) relaxed up to 6 Å on each side of the interface, and the same atoms of each slab alone, for up to three pairs of endings. The values are those of the pair with the highest work of separation less the cost of its two cuts, which is the potential's less what the bare slabs gain in DFT.", "check_against_measurements": {"summary": "The works were compared with published values for 30 pairs. The 6 pairs of solid elements, whose values rest on estimated surface energies, were 0.27 J/m² off (root mean square), but the 24 of a metal on a carbide, nitride or boride, mostly measured as liquid drops and then raised by 28% (the median by which the solid metals' calculated surface energies exceed their liquids' measured surface tensions), were 1.3 J/m² too high on average, and their differences hardly beat predicting none (1.15 against 1.26 J/m²). The work functions of 41 faces, nearly all of elements, were 0.31 eV off, and 0.11 eV too low on average. Works between other compounds, and the distance, are unchecked. About a fifth of the library was added after this comparison: most of its magnets, ordered alloys and semimetals, every crystal of over 24 atoms, and those with Pr, Nd or a noble gas.", "properties": {"work of separation": {"bar": "missed, with an error in a change of 1.18 J/m², against a bar of 0.45 and 1.44 for predicting no change", "least_change_taken_as_resolved": "1.45 J/m²"}, "contact potential": {"bar": "missed, with an error in a change of 0.41 eV, against a bar of 0.30 and 0.82 for predicting no change", "least_change_taken_as_resolved": "0.45 eV"}}}, "warnings": ["Under this face, TiAlN₂'s ordered cell has planes with unlike shares of Al and Ti, where a random alloy's are alike. So its bare levels and the values belong to this ordering and ending, and needn't be the alloy's.", "TiAlN₂ is a small ordered cell, which stands for a crystal whose mixed atoms are usually disordered.", "Nothing tests how far the two crystals would react in time, or whether this interface could be grown. Other faces, endings or oxygen contents can give very different values."], "substrate": {"formula": "TiAlN2", "space_group": "P4/mmm", "lattice_lengths_A": [2.923, 2.923, 4.207], "face": "(001)", "cells_in_the_ending": 1, "outer_planes_before_relaxing": "TiN, AlN at 2.1 Å", "on_the_relaxed_bare_face": "each element's outermost atom lies at a depth of 0.0 Å for N, 0.0 Å for Ti and 2.1 Å for Al", "bare_work_function_eV": 1.64}, "film": {"formula": "LiZn", "space_group": "Fd-3m", "lattice_lengths_A": [6.076, 6.076, 6.076], "face": "(100)", "cells_in_the_ending": 1, "outer_planes_before_relaxing": "LiZn, LiZn at 1.5 Å", "on_the_relaxed_bare_face": "each element's outermost atom lies at a depth of 0.0 Å for Li and 0.5 Å for Zn", "note": "The lattice lengths are the unstrained crystal's, and the bare levels the strained film's.", "bare_work_function_eV": 3.37}, "fit": "1 cell of LiZn(100) on 2 of TiAlN₂(001), with [01-1] along [110], in 17.1 Å² and 40 atoms; the film is strained by −3.8% and −3.8% in the plane and +6.3% along its normal", "values": {"work_of_separation_J_per_m2": 2.36, "shortest_distance_across_A": 2.02, "contact_potential_eV": 1.73}, "standard_errors": {}, "definitions": {"work_of_separation_J_per_m2": "The energy to part the interface into two relaxed slabs, with the film still strained.", "shortest_distance_across_A": "The shortest distance between an atom of the substrate and one of the film.", "contact_potential_eV": "The film's work function less the substrate's, on the bare faces that join."}, "search": ["the learned potential PET-MAD, with D3's dispersion, relaxed 32 placings of 2 pairs of endings, and has a work of separation of 2.45 J/m² for this one", "TiAlN₂ ends, before relaxing and in one cell of its face, in TiN, AlN at 2.1 Å", "LiZn ends, before relaxing and in one cell of its face, in LiZn, LiZn at 1.5 Å", "TiAlN₂'s indices are on its ordered cell's axes, and its (001) is the (100) face of its parent rock salt"], "other_endings": ["in the same DFT with TiAlN₂ ending in AlN, TiN at 2.1 Å, which ranks 0.75 J/m² behind: contact potential +0.81 eV and work of separation 1.60 J/m², with a bare work function of 2.56 eV for TiAlN₂ and Li–N nearest across (its joined cell's furthest atom, of Zn, moved 0.12 Å)"], "bonding": "shortest distance across 2.02 Å (Li–N, the film's atom first); contacts within 1.17 times their covalent radii and 0.7 Å of both atoms' shortest: Li–N 5.9 per nm² at 2.02 Å, Zn–N 5.9 per nm² at 2.14 Å, Zn–Ti 23.4 per nm² at 2.80–2.83 Å", "structure": {"cell_A": [[2.923, 2.923, 0.0], [-2.923, 2.923, 0.0], [0.0, 0.0, 38.4]], "symbols": "Al N Ti N Al N Ti N Al N Ti N Al N Ti N Al N Ti N Al N Ti N Li Zn Li Zn Li Zn Li Zn Li Zn Li Zn Li Zn Li Zn", "substrate_atoms": 24, "positions_from_the_learned_potential_A": [[-0.0, 0.0, 7.44], [1.46, 1.46, 7.35], [1.46, 1.46, 9.51], [2.92, 2.92, 9.51], [0.0, 0.0, 11.59], [1.46, 1.46, 11.59], [1.46, 1.46, 13.68], [-2.92, 2.92, 13.66], [-2.92, 2.93, 15.76], [-1.46, 4.39, 15.74], [-1.46, 4.39, 17.88], [-2.92, 2.92, 17.71], [-0.0, 2.93, 7.44], [1.46, 4.39, 7.35], [1.46, 4.38, 9.51], [-0.0, 2.92, 9.51], [-0.0, 2.92, 11.59], [1.46, 4.39, 11.59], [1.46, 4.38, 13.68], [-0.0, 2.92, 13.66], [0.0, 2.92, 15.78], [1.46, 4.38, 15.73], [-1.46, 1.46, 17.86], [0.0, 2.92, 17.77], [-1.46, 4.38, 31.05], [1.46, 4.38, 30.59], [-2.92, 2.92, 29.09], [0.0, 2.92, 29.16], [1.47, 4.38, 27.49], [-1.46, 4.38, 27.55], [0.0, 2.92, 25.97], [0.0, 5.84, 25.96], [-1.46, 4.38, 24.4], [-1.46, 1.46, 24.41], [-2.92, 2.92, 22.85], [0.0, 2.92, 22.85], [1.46, 4.38, 21.3], [-1.46, 4.38, 21.25], [0.0, 2.92, 19.78], [-2.92, 2.92, 19.84]], "relaxed_positions_A": [[-0.0, 0.0, 7.44], [1.46, 1.46, 7.35], [1.46, 1.46, 9.51], [2.92, 2.92, 9.51], [0.0, 0.0, 11.59], [1.46, 1.46, 11.59], [1.46, 1.46, 13.71], [-2.92, 2.92, 13.68], [-2.92, 2.92, 15.82], [-1.46, 4.38, 15.8], [-1.46, 4.38, 18.03], [-2.92, 2.92, 17.77], [-0.0, 2.93, 7.44], [1.46, 4.39, 7.35], [1.46, 4.38, 9.51], [-0.0, 2.92, 9.51], [0.0, 2.92, 11.59], [1.46, 4.39, 11.59], [1.46, 4.38, 13.7], [0.0, 2.92, 13.68], [0.0, 2.92, 15.86], [1.46, 4.38, 15.79], [-1.46, 1.46, 17.97], [0.0, 2.92, 17.85], [-1.46, 4.39, 31.34], [1.46, 4.39, 30.87], [-2.92, 2.93, 29.38], [0.0, 2.93, 29.44], [1.46, 4.38, 27.78], [-1.46, 4.39, 27.84], [0.0, 2.92, 26.26], [0.0, 5.85, 26.25], [-1.46, 4.38, 24.61], [-1.46, 1.46, 24.63], [-2.92, 2.92, 23.03], [0.0, 2.92, 23.01], [1.46, 4.38, 21.4], [-1.46, 4.38, 21.37], [0.0, 2.92, 19.87], [-2.92, 2.92, 19.91]], "largest_force_eV_per_A": 0.015}, "run_times": ["structure search with the learned potential PET-MAD and D3 (40 atoms): 81 s on 16 vCPUs (AMD EPYC).", "r²SCAN+rVV10 relaxation of a slab in our DFT code, 5 runs (16 to 40 atoms): 34 to 144 s each on 16 vCPUs (AMD EPYC, Intel Xeon).", "r²SCAN+rVV10 single point of a slab in our DFT code, 5 runs (16 to 40 atoms): 13 to 94 s each on 16 vCPUs (AMD EPYC, Intel Xeon)."]}